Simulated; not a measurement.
{"formula": "Tl2AcSbTe4", "space_group": "P2/m", "property": "relaxed structure and formation energy", "method": {"name": "r²SCAN+rVV10", "program": "our DFT code", "known_error": "On compounds with a large volume per atom in our tests, it missed measured formation enthalpies by 0.06 eV per atom and volumes by 1.7% on average."}, "notes": ["A learned potential took the relaxation's first steps, and DFT finished it. No distortion of lower symmetry was looked for, except any that an order of spins or orbitals brings, so the crystal may be unstable against one.", "The hull is built from a list of measured and predicted phases of these elements, in the same method. Most of those were relaxed by a learned potential and then loosely by DFT, which in a few left the potential's cell as it was.", "Without spin–orbit coupling, which lowers free atoms of Tl, Pb, Bi and Po, the cohesive energy is too high.", "A label such as Tl1 counts that element's sites, in the structure's order.", "The formation energy is relative to hcp Tl, fcc Ac, rhombohedral Sb and trigonal Te.", "Our list of phases has no other structure of this formula, so none was compared.", "Actinium has no stable isotope, so this crystal is radioactive.", "Without spin–orbit coupling, a narrow gap in r²SCAN+rVV10 of a compound of Sb, Te, Hg or Tl can be too wide as well as too narrow.", "With spin–orbit coupling a gap in r²SCAN+rVV10 is usually too narrow, so it needn't be nearer the real one than the gap without."], "caution": "Some of these results are doubtful; see the notes after them.", "structure": {"cell": {"a": 8.042, "b": 4.609, "c": 8.371, "beta": 108.44}, "sites": [["Tl", "1a", 0, 0, 0], ["Tl", "1e", 0.5, 0.5, 0], ["Ac", "1f", 0, 0.5, 0.5], ["Sb", "1g", 0.5, 0, 0.5], ["Te", "2m", 0.2594, 0, 0.7295], ["Te", "2n", 0.2759, 0.5, 0.2796]], "relaxed_in": "r²SCAN+rVV10", "before_relaxation": {"source": "a calculated one from the Alexandria database", "space_group": "P2/m", "cell": {"a": 8.111, "b": 4.657, "c": 8.505, "beta": 108.44}, "sites": [["Tl", "1a", 0, 0, 0], ["Tl", "1e", 0.5, 0.5, 0], ["Ac", "1f", 0, 0.5, 0.5], ["Sb", "1g", 0.5, 0, 0.5], ["Te", "2m", 0.2578, 0, 0.7254], ["Te", "2n", 0.2764, 0.5, 0.2831]]}}, "values": {"formation_energy_eV_per_atom": -0.748, "energy_above_hull_meV_per_atom": 56, "cohesive_energy_eV_per_atom": 3.42, "band_gap_eV": 0.28, "gap_is_direct": false, "least_direct_gap_eV": 0.97, "density_g_per_cm3": 7.15, "volume_Å3_per_atom": 36.79, "magnetic_order": "none", "formation_energy_with_spin_orbit_eV_per_atom": -0.711, "band_gap_with_spin_orbit_eV": 0.0, "states_at_fermi_level_with_spin_orbit_per_eV_per_atom": 0.003, "dimensions_of_bonding": 3, "is_polar": false, "nearest_neighbours_Å": {"Sb–Te": 3.13, "Ac–Te": 3.29, "Tl–Te": 3.38}, "neighbours": {"Tl1": "6 Te at 3.53 Å [TlTe₆ octahedron, angles 82 to 98°]", "Tl2": "6 Te at 3.38 Å [TlTe₆ octahedron, angles 82 to 98°]", "Ac": "6 Te (4 at 3.29 and 2 at 3.30 Å) [AcTe₆ octahedron, angles 85 to 95°]", "Sb": "6 Te (2 at 3.13 and 4 at 3.14 Å) [SbTe₆ octahedron, angles 86 to 94°]", "Te1": "1 Sb at 3.13 Å, 2 Ac at 3.29 Å and 3 Tl (2 at 3.38 and 1 at 3.53 Å)", "Te2": "2 Sb at 3.14 Å, 1 Ac at 3.30 Å and 3 Tl (1 at 3.38 and 2 at 3.53 Å)"}, "lowest_mixture_of_other_formulas": [{"formula": "AcTe2", "space_group": "P4bm", "share_of_atoms": 0.375, "formation_energy_eV_per_atom": -1.687, "structure_is_by_analogy": true}, {"formula": "Tl9SbTe6", "space_group": "I4", "share_of_atoms": 0.333, "formation_energy_eV_per_atom": -0.333, "structure_is_from": "the Materials Project"}, {"formula": "TlSbTe2", "space_group": "R-3m", "share_of_atoms": 0.25, "formation_energy_eV_per_atom": -0.243, "structure_is_from": "the Materials Project"}, {"formula": "Sb", "share_of_atoms": 0.042}], "energy_above_that_mixture_meV_per_atom": 56}, "notes_on_the_results": {"notes": ["The values with spin–orbit coupling rest on a further run, with no atom moved. All the others leave it out. In our tests on six compounds, our DFT code and VASP differed by 0.01 eV per atom on average in the coupling's effect on the formation energy. The states at the Fermi level that it has with the coupling are averaged over about 0.1 eV, and the mesh of k-points doesn't resolve so few.", "With a gap as narrow as this crystal's, r²SCAN+rVV10 can put the wrong valley lowest, as it does in Ge.", "Through its 6 Te, Tl1 shares edges with 6 Tl, 4 Ac and 2 Sb, and corners with 6 Sb. Through its 6 Te, Tl2 shares edges with 6 Tl, 2 Ac and 4 Sb, and corners with 6 Ac. Through its 6 Te, Ac shares edges with 6 Tl, 2 Ac and 4 Sb, and corners with 6 Tl. Through its 6 Te, Sb shares edges with 6 Tl, 4 Ac and 2 Sb, and corners with 6 Tl.", "No moments survive from a start with parallel spins.", "The band gap is indirect, from the zone-boundary point k = (0, 0, 0.5) to Γ. The least direct gap lies at Γ. Here k is in the reciprocal axes of the conventional cell.", "With spin–orbit coupling it has no gap, as the valence and conduction bands overlap by at least 0.05 eV."]}, "run_times": {"relaxation_and_ground_state": ["The learned potential PET-MAD, first guess at the structure, which DFT may not use (8 atoms): 7 s on 4 vCPUs (AMD EPYC).", "Our DFT code, r²SCAN+rVV10 single point, 3 runs (8 atoms): from 23 s (48 k-points) to 88 s (32 k-points, spin-polarised) on 4 vCPUs (Intel Xeon), summing to 3.0 min.", "Our DFT code, r²SCAN+rVV10 relaxation, 2 runs (8 atoms): 82 s (140 k-points, 6 steps) and 85 s (60 k-points, 9 steps) on 16 vCPUs (Intel Xeon).", "Our DFT code, r²SCAN+rVV10 single point with band energies, 2 runs (8 atoms, 80 k-points): 17 s (bands at 35 k-points) and 28 s (bands at 137 k-points) on 16 vCPUs (Intel Xeon).", "Our DFT code, r²SCAN+rVV10 single point with band energies (8 atoms, 80 k-points, bands at 15 k-points): 51 s on 4 vCPUs (Intel Xeon).", "Our DFT code, r²SCAN+rVV10+SOC single point with band energies (8 atoms, 48 k-points, bands at 12 k-points): 65 s on 16 vCPUs (Intel Xeon).", "Our DFT code, r²SCAN+rVV10+SOC single point with density of states (8 atoms, 72 k-points, 576-point k-mesh for the density of states): 3.5 min on 16 vCPUs (Intel Xeon).", "Together these used 2.4 vCPU-hours."]}}